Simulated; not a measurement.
{"formula": "AgAlS2", "space_group": "I-42d", "property": "point defect", "of": {"defect": "S on Al's site"}, "method": {"name": "r²SCAN supercell at one k-point, searched from several starting structures in PBEsol, corrected for its size, and set against HSE06's band edges", "program": "VASP 6.6.1, with our DFT code for the band edges and the permittivity, and pydefect 0.10.1 for the correction", "known_error": "This sort of defect wasn't checked systematically, but donors' levels deeper than 0.1 eV were 0.4 eV from measured ones on average, and anion vacancies' 0.6 eV; formation energies were 0.5 eV off for Schottky and Frenkel pairs, nearly all in halides, and a like calculation of neutral oxygen vacancies was 0.8 eV off."}, "notes": ["Charges from +3 to −3 were calculated, in a supercell of 48 atoms whose images lie 10.4 Å apart. There, at one mean-value k-point, away from Γ, VASP relaxed 24 defect structures with PBEsol, and then, with r²SCAN, the best at each charge that the defect held. A relaxation stops, often at its first step in the second functional, once it is predicted to gain under 4 meV more in the first or 8 meV in the second, and that gain is counted. One that runs out of steps may have up to 50 meV left. The size correction (after Kumagai and Oba) uses a static permittivity of 7.5 to 7.7 by axis.", "The remaining notes are on the crystal's structure and ground state.", "r²SCAN puts Cu's and Ag's filled d levels too high, so such a compound's gap is typically 0.6 to 1.1 eV too narrow, and can close."], "caution": "Some of these results are doubtful; see the notes after them.", "values": {"host_band_gap_eV": 3.15, "stable_charges": null, "transition_levels": [{"charges": "+1/0", "above_valence_band_eV": null, "below_conduction_band_eV": null}, {"charges": "0/-1", "above_valence_band_eV": 1.43, "below_conduction_band_eV": 1.72}, {"charges": "-1/-2", "above_valence_band_eV": null, "below_conduction_band_eV": null}, {"charges": "-2/-3", "above_valence_band_eV": null, "below_conduction_band_eV": null}], "formation_energy_with_fermi_level_at_valence_band_top_eV": {"+1": null, "0": 2.45, "-1": 3.88, "-2": 6.3, "-3": 8.93}, "formation_energy_with_fermi_level_in_mid_gap_eV": 2.3, "growth_for_these_energies": {"favours_the_defect": "most", "chemical_potentials_from_elements_at_0_K_eV": {"S": 0.0, "Al": -3.41}, "in_equilibrium_with": ["elemental S", "solid AgS₂ (structure by analogy)"]}, "opposite_growth": {"chemical_potentials_from_elements_at_0_K_eV": {"S": -1.08, "Al": -1.49}, "in_equilibrium_with": ["elemental Ag", "solid Al₂S₃ from the Materials Project"], "adds_to_formation_energy_eV": 3.01}, "unpaired_electrons": {"+1": 0, "0": 1, "-1": 0, "-2": 1, "-3": 0}, "capture_of_a_carrier": {"charge_before": 0, "captures": "electron", "zero_phonon_line_eV": 1.72, "relaxation_energy_eV": 0.26, "mean_phonon_energy_meV": 33, "huang_rhys_factor": null, "classical_barrier_to_nonradiative_capture_eV": null, "emission_peak_if_radiative_eV": 1.46, "emission_width_at_300_K_eV": 0.29}}, "structure": {"cell": {"a": 5.732, "c": 10.34}, "sites": [["Ag", "4a", 0, 0, 0], ["Al", "4b", 0, 0, 0.5], ["S", "8d", 0.2953, 0.25, 0.125]], "relaxed_in": "r²SCAN", "starting_structure": "a measured one from the Crystallography Open Database"}, "ground_state": {"method": "r²SCAN", "program": "our DFT code", "energy_above_hull_meV_per_atom": 0, "magnetic_order": "none"}, "notes_on_the_results": {"notes": ["Aligned by the mean electrostatic potential, HSE06's valence-band top lies 0.56 eV below r²SCAN's, and its conduction-band bottom 0.11 eV above r²SCAN's, whose gap is 2.48 eV with the supercell's settings. Unless it is said below, a deep level stays put while those edges move, so its depth changes by that edge's shift.", "At a charge of +1, it has 4 S at 2.19 to 2.46 Å, where Al had 4 S at 2.26 Å. At a charge of 0, with one unpaired electron and 61% of the atoms' spin on three S, it has 3 S at 2.11 to 2.51 Å, where Al had 4 S at 2.26 Å, and lies 0.9 Å off the site. At a charge of −1, it has 3 S at 2.11 to 2.52 Å, where Al had 4 S at 2.26 Å, and lies 0.9 Å off the site. At a charge of −2, with one unpaired electron and 59% of the atoms' spin on two S, it has 1 S at 2.07 Å and 1 Al at 2.31 Å, where Al had 4 S at 2.26 Å, and lies 1.7 Å off the site, and one Ag atom has moved 1.1 Å off its site. At a charge of −3, it has 1 S at 2.12 Å and 1 Al at 2.20 Å, where Al had 4 S at 2.26 Å, and lies 1.8 Å off the site, and one S atom has moved 1.1 Å away from the defect's site.", "At a charge of 0 the defect can capture an electron from the conduction-band bottom, which frees 1.72 eV. The atoms then move, by 5.0 amu^½ Å in mass-weighted distance, and give 0.26 eV to phonons, so the emission peaks at 1.46 eV. Of that relaxation, 0.10 eV is the correction for the cell's size, mostly for the ions' polarisation beyond it. The motion and its forces are only those within the cell. By the forces that set off that motion, the phonons' mean energy is 33 meV. That makes the band 0.22 eV wide at half its height in the cold, and 0.29 eV at 300 K. The classical barrier to capture and the Huang–Rhys factor are too sensitive to the small forces that were left on the initial structure to be given. Any error in HSE06's gap passes into these energies. Stiff modes rule the phonons' mean energy, and far softer ones the atoms' motion, so a Huang–Rhys factor made from that energy couldn't be trusted. In our tests in GaN, this method's emission peaks were 0.15 to 0.9 eV too low.", "This method gives each carrier all of its band edge's move from r²SCAN to HSE06, or none of it, though a carrier may really take a part. Carriers that several atoms near the defect share are given none, which may leave the calculated state too low at a charge of +3, +2, +1, 0 and −2. Carriers in a wide orbital are given all of it, which raises the calculated state by 1.1 eV at a charge of +3 and 0.6 eV at +2, and may be too much. So the energy at a charge of +3, +2 or +1 turns on that, and isn't settled. That leaves the list of stable charges and the levels (+1/0), (−1/−2) and (−2/−3) unsettled.", "A separate search, for the crystal's doping limits, found this defect lower, with a formation energy at the valence-band top of 1.38 eV at a charge of +2. So which charges are stable isn't settled, nor is any level or energy that this undercuts.", "These numbers aren't settled, and are only for information. The charges that came out stable are +1, 0, −1, −2 and −3. With the Fermi level at the valence-band top, the formation energy came out at 2.75 eV at a charge of +3, 1.94 eV at +2 and 1.70 eV at +1. Counted from the valence-band top, the runs put the level (+1/0) at 0.75 eV, the level (−1/−2) at 2.42 eV and the level (−2/−3) at 2.63 eV.", "With the Fermi level less than 0.18 eV below the conduction-band bottom its energy is below zero, so it would form until it had pushed the Fermi level back.", "The size correction reaches 2.2 eV, so the energy at a charge of −3 is less sure. The charge −2 is stable by only 0.10 eV, which is within this method's error, so it may not be stable at all. Only the nearest neighbours are listed, so longer bonds may be left out. HSE06 often makes so wide a gap too narrow, by a few tenths of an eV or, in the widest, by over 2 eV, so levels may lie further from one edge or both than is given, and one just inside the true gap may be missed. The edges' error also passes into the formation energies of charged states, and of those with a shallow or localised carrier."]}, "run_times": {"this_property": ["Our DFT code, r²SCAN single point (8 atoms, 75 k-points): 3 s on 4 vCPUs (AMD EPYC).", "Our DFT code, HSE06 single point with band energies (8 atoms, 75 k-points, bands at 2 k-points): 19 s on 16 vCPUs (AMD EPYC).", "Our DFT code, r²SCAN single point with band energies (8 atoms, 5×5×5 k-mesh, bands at 4 k-points): 4 s on 4 vCPUs (AMD EPYC).", "Our DFT code, r²SCAN DFPT Γ-point phonons, permittivity and Born charges with their ground state (8 atoms, 5×5×5 k-mesh, 5×5×5 k-mesh for the density and further k-points of its own for the field's response): 40 s on 16 vCPUs (Intel Xeon).", "pydefect, finite-size charge corrections, 37 runs: 1 to 2 s each on 4 vCPUs, summing to 73 s.", "Its runs, timed or not, include those on the perfect crystal, and any on an element, but not those behind its hull of competing phases."]}}